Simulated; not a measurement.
{"material": "amorphous B₅₁Si₄₉ oxynitride with 33% N", "family": "silicate glasses and oxynitrides", "design": {"base": "B", "second": "Si", "second_percent": 49, "third": null, "third_percent": 0, "fourth": null, "fourth_percent": 0, "nitrogen": 33}, "nominal_atomic_percent": {"B": 20.42, "N": 19.79, "O": 40.18, "Si": 19.62}, "method": "One cell of this glass, which learned potentials quenched from the melt and DFT then relaxed. One cell's values scatter about the glass's. Springs kept the hot anions from pairing. So fast a quench leaves more disorder than a real glass has, and the composition may really crystallise or unmix. VASP then calculated the cells in r²SCAN+rVV10 at one k-point, without spin. A cell counts as relaxed if no force is over 0.15 eV/Å. A learned potential proposes how the ions follow a strain or a field, and directions in which it slides are pinned. That can leave one cell's modulus a fifth too high. The moduli are Voigt's averages, an upper bound. Neighbours are counted within 1.32 times the cation's usual distance to its three nearest anions, and their means are over the cations. The mean bond length averages each kind of bond's median. The formation energy is from the elements' crystals and molecules, whose runs had their own cutoff and k-meshes, with no correction. The electrons' responses are plain r²SCAN's. The spectrum is of independent electrons on a finer mesh, with the empty bands raised by HSE06's shift. Tauc's line is fitted where α is 30,000 to 200,000 per cm, and no gap is given where it ends well below the cells' lowest transitions. The index is at 633 nm, from ε∞ in a finite field, with that spectrum's dispersion.", "check_against_measurements": {"summary": "Against measurements on dense films and bulk glasses of oxides and oxynitrides, this method's mean error, and its root-mean-square error in a change, were: density 1% low and 5% (45 cases); Young's modulus 18% low and 21% (29 cases); index 1% high and 3% (34 cases); dielectric constant κ 3% low and 37% (76 cases); Tauc gap 13% low and 23% (31 cases, and 1 with no value). Over amorphous materials of all sorts, they were 1% high and 2% for 50 bond lengths, and 1% high and 13% for 53 coordination numbers. No formation energy or thermal conductivity was compared.", "properties": {"density": {"bar": "met", "least_change_taken_as_resolved": "12%"}, "Young's modulus": {"bar": "missed, with an error in a change of 21% (23% among films), against a bar of 11% and 64% for predicting no change", "least_change_taken_as_resolved": "26%"}, "refractive index": {"bar": "missed, with an error in a change of 4.1% among films, against a bar of 3.5% and 19% for predicting no change", "least_change_taken_as_resolved": "7%"}, "dielectric constant κ": {"bar": "missed, with an error in a change of 37% (45% among films), against a bar of 15% and 90% for predicting no change", "least_change_taken_as_resolved": "57%"}, "Tauc gap": {"bar": "missed, with an error in a change of 23%, against a bar of 9% and 39% for predicting no change", "least_change_taken_as_resolved": "26%"}, "mean bond length": {"bar": "missed, with an error in a change of 2.7% among films, against a bar of 2% and 22% for predicting no change", "least_change_taken_as_resolved": "4%"}, "mean coordination number": {"bar": "missed, with an error in a change of 13% (15% among films), against a bar of 10% and 69% for predicting no change", "least_change_taken_as_resolved": "17%"}}}, "caution": "Some of these results are doubtful; see the notes after them.", "atoms_in_the_cell": {"B": 22, "N": 20, "O": 41, "Si": 19}, "density_g_per_cm3": 2.032, "youngs_modulus_gpa": 75.047, "mean_coordination": 3.366, "mean_bond_length_angstrom": 1.546, "formation_energy_ev_per_atom": -2.061, "bulk_modulus_gpa": 50.361, "shear_modulus_gpa": 29.979, "failures": [], "structure_from_the_learned_potential": {"cubic_cell_side_angstrom": 11.126, "positions_angstrom": {"B": [[4.275, 10.244, 9.992], [2.219, 1.807, 3.061], [7.374, 9.779, 8.216], [2.515, 4.411, 10.25], [5.885, 7.29, 3.985], [4.537, 5.211, 9.188], [6.062, 9.816, 3.502], [0.556, 3.129, 6.837], [0.442, 6.682, 8.905], [8.043, 0.898, 8.049], [5.64, 0.72, 8.437], [11.007, 1.623, 2.804], [3.27, 0.039, 7.979], [4.643, 0.247, 6.019], [7.743, 1.576, 0.135], [11.057, 10.877, 4.466], [1.216, 9.168, 1.093], [6.428, 9.776, 5.952], [3.831, 6.122, 3.074], [5.652, 3.358, 8.184], [10.16, 7.173, 6.754], [10.487, 5.786, 1.344]], "N": [[7.242, 9.107, 6.974], [4.455, 11.111, 8.844], [6.933, 0.103, 8.23], [6.753, 9.705, 0.647], [8.314, 2.877, 0.098], [1.348, 2.416, 6.167], [3.362, 0.507, 6.624], [10.668, 2.814, 10.144], [3.601, 5.368, 10.259], [9.191, 1.486, 8.049], [6.468, 1.382, 0.756], [9.269, 7.501, 5.76], [10.932, 6.933, 7.712], [8.587, 0.572, 10.668], [5.407, 10.961, 2.816], [5.011, 6.294, 3.71], [1.507, 9.697, 11.025], [6.04, 8.468, 3.003], [3.099, 1.422, 4.082], [9.569, 4.713, 1.069]], "O": [[1.478, 7.522, 9.293], [10.254, 7.028, 0.822], [6.807, 9.983, 4.674], [7.819, 5.416, 10.125], [2.064, 10.736, 8.513], [9.24, 8.237, 3.01], [7.985, 9.304, 9.342], [3.717, 5.42, 1.844], [2.189, 1.282, 10.45], [4.412, 10.677, 0.162], [10.965, 0.165, 9.685], [10.935, 3.864, 7.618], [5.239, 7.25, 0.551], [5.213, 2.559, 2.818], [10.322, 9.79, 4.836], [5.179, 10.163, 6.339], [0.072, 5.577, 9.692], [2.047, 3.777, 0.273], [6.659, 7.292, 5.163], [6.426, 4.26, 1.052], [1.015, 8.563, 2.188], [5.349, 1.104, 5.205], [5.57, 2.019, 8.065], [9.37, 9.32, 0.525], [10.422, 2.047, 1.658], [1.911, 4.004, 9.094], [2.686, 7.426, 0.486], [0.24, 7.39, 4.265], [3.744, 8.991, 9.732], [7.717, 6.474, 7.601], [0.962, 2.288, 3.309], [4.501, 4.049, 8.453], [4.344, 2.733, 0.269], [6.858, 4.006, 8.125], [2.616, 6.733, 3.474], [1.088, 11.109, 5.114], [5.548, 6.11, 9.012], [10.555, 0.481, 3.395], [2.586, 1.554, 1.774], [0.468, 5.751, 2.177], [7.706, 7.279, 1.168]], "Si": [[5.638, 2.824, 1.268], [9.937, 3.113, 0.557], [9.134, 7.997, 1.418], [10.018, 8.278, 4.422], [2.18, 1.14, 5.538], [0.27, 4.034, 9.191], [2.399, 8.319, 10.3], [5.727, 10.992, 1.112], [6.327, 8.143, 1.356], [4.785, 1.24, 3.683], [3.913, 6.318, 0.541], [8.171, 10.039, 10.823], [1.391, 11.118, 9.932], [1.142, 6.999, 2.999], [9.827, 1.325, 9.6], [7.915, 4.501, 0.346], [7.651, 7.54, 6.372], [7.039, 5.529, 8.703], [2.785, 2.33, 0.401]]}}, "structure_relaxed_by_dft": {"cubic_cell_side_angstrom": 11.175, "positions_angstrom": {"B": [[4.288, 10.3, 10.02], [2.226, 1.814, 3.088], [7.422, 9.81, 8.248], [2.526, 4.438, 10.325], [5.895, 7.336, 4.006], [4.562, 5.208, 9.278], [6.091, 9.867, 3.51], [0.613, 3.129, 6.885], [0.432, 6.699, 8.944], [8.066, 0.897, 8.101], [5.675, 0.709, 8.458], [11.073, 1.63, 2.823], [3.297, 0.042, 8.006], [4.68, 0.235, 6.04], [7.777, 1.579, 0.149], [11.138, 10.92, 4.481], [1.185, 9.227, 1.07], [6.477, 9.818, 5.969], [3.846, 6.201, 3.087], [5.687, 3.35, 8.247], [10.234, 7.204, 6.772], [10.513, 5.816, 1.34]], "N": [[7.297, 9.147, 6.992], [4.482, 11.168, 8.873], [6.968, 0.077, 8.272], [6.783, 9.754, 0.644], [8.353, 2.879, 0.133], [1.441, 2.466, 6.198], [3.398, 0.493, 6.646], [10.699, 2.826, 10.2], [3.616, 5.392, 10.334], [9.215, 1.486, 8.108], [6.491, 1.39, 0.747], [9.324, 7.543, 5.787], [11.013, 6.946, 7.726], [8.624, 0.577, 10.73], [5.432, 11.016, 2.817], [4.99, 6.374, 3.775], [1.499, 9.74, 11.045], [6.035, 8.524, 3.008], [3.122, 1.421, 4.095], [9.598, 4.738, 1.06]], "O": [[1.466, 7.526, 9.371], [10.262, 7.066, 0.848], [6.84, 10.031, 4.682], [7.841, 5.419, 10.16], [2.08, 10.82, 8.548], [9.258, 8.291, 3.036], [8.039, 9.347, 9.386], [3.745, 5.467, 1.866], [2.179, 1.281, 10.513], [4.44, 10.727, 0.146], [11.011, 0.184, 9.725], [11.008, 3.827, 7.672], [5.26, 7.283, 0.554], [5.231, 2.557, 2.815], [10.421, 9.816, 4.843], [5.223, 10.2, 6.361], [0.02, 5.594, 9.723], [2.059, 3.782, 0.293], [6.734, 7.336, 5.156], [6.444, 4.264, 1.034], [0.992, 8.602, 2.156], [5.373, 1.093, 5.208], [5.653, 2.012, 8.061], [9.396, 9.361, 0.54], [10.481, 2.075, 1.685], [1.904, 4.055, 9.167], [2.709, 7.477, 0.492], [0.221, 7.404, 4.236], [3.732, 9.047, 9.766], [7.734, 6.514, 7.634], [0.969, 2.298, 3.351], [4.539, 4.001, 8.606], [4.345, 2.716, 0.288], [6.878, 4.033, 8.157], [2.616, 6.826, 3.429], [1.093, 0.026, 5.16], [5.563, 6.114, 9.06], [10.642, 0.461, 3.391], [2.562, 1.556, 1.791], [0.473, 5.782, 2.142], [7.719, 7.323, 1.192]], "Si": [[5.655, 2.825, 1.262], [9.982, 3.127, 0.574], [9.148, 8.042, 1.442], [10.064, 8.311, 4.438], [2.22, 1.154, 5.573], [0.26, 4.047, 9.25], [2.398, 8.356, 10.344], [5.751, 11.043, 1.101], [6.338, 8.192, 1.362], [4.806, 1.239, 3.69], [3.926, 6.358, 0.553], [8.206, 10.085, 10.87], [1.388, 11.166, 9.967], [1.132, 7.04, 2.966], [9.856, 1.33, 9.654], [7.943, 4.508, 0.336], [7.7, 7.575, 6.388], [7.061, 5.556, 8.735], [2.78, 2.326, 0.415]]}}, "notes_on_the_results": {"known_limit": "Over the 6 cells of amorphous B₅₁Si₄₉ oxynitride with 33% N, 11 of the 123 B atoms have only two neighbours. The learned potential's fast quench often leaves such atoms, so boron's coordination here, and the properties that depend on it, needn't be a real glass's."}, "run_times": ["melt and quench on the learned potential PET-MAD-S 1.6 (with VASP's single points, to correct its pressure), 6 runs (100 to 102 atoms): 3,668 to 6,887 s each on 4 vCPUs (AMD EPYC, Intel Xeon).", "r²SCAN+rVV10 relaxation in VASP, 6 runs (100 to 102 atoms): 290 to 576 s each on 16 vCPUs (AMD EPYC, Intel Xeon).", "r²SCAN response to a field in VASP, 4 runs (100 atoms): 510 to 1,292 s each on 16 vCPUs (AMD EPYC, Intel Xeon).", "r²SCAN+rVV10 force constants in VASP, 4 runs (100 atoms): 363 to 651 s each on 16 vCPUs (AMD EPYC, Intel Xeon).", "r²SCAN+rVV10 elastic constants in VASP, 6 runs (100 to 102 atoms): 496 to 1,005 s each on 16 vCPUs (AMD EPYC, Intel Xeon).", "HSE06 levels in VASP, 4 runs (100 atoms): 116 to 142 s each on 16 vCPUs (AMD EPYC, Intel Xeon).", "r²SCAN optical spectrum in VASP, 4 runs (100 atoms): 413 to 618 s each on 16 vCPUs (AMD EPYC, Intel Xeon).", "r²SCAN response to a field in VASP (again, by damped steps, as the Born charges had missed their sum rule) (100 atoms): 1,024 s on 16 vCPUs (Intel Xeon)."]}